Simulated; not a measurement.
{"formula": "Y3InGa3", "space_group": "C2/m", "property": "plasma frequency and Fermi velocity", "method": {"name": "r²SCAN", "program": "The DFT code and BoltzTraP2 26.3.1", "known_error": "In our tests on 28 metals, its plasma frequencies missed the measured ones by 13% in the median and were mostly too high, most of all in the magnets Fe and FeSn, at 1.7 and 2.6 times the measured."}, "notes": ["BoltzTraP2 interpolated the bands from 5175 irreducible k-points. The sums over the Fermi surface are at 300 K, without spin–orbit coupling. The plasma frequency is Drude's, unscreened. All electrons are taken to have one mean free path λ, which isn't calculated. Correlations that make electrons heavier are left out.", "These are the figures of the magnetic order that is given, and can change much with that order."], "structure": {"cell": {"a": 11.108, "b": 4.394, "c": 14.24, "beta": 109.79}, "sites": [["Y", "4i", 0.0132, 0, 0.3697], ["Y", "4i", 0.1071, 0, 0.9249], ["Y", "4i", 0.2357, 0, 0.2194], ["In", "4i", 0.2674, 0, 0.6057], ["Ga", "4i", 0.3811, 0, 0.4512], ["Ga", "4i", 0.3921, 0, 0.9267], ["Ga", "4i", 0.4809, 0, 0.7793]], "relaxed_in": "r²SCAN", "starting_structure": "a calculated one from the Alexandria database"}, "values": {"plasma_frequency_eV": 1.9, "rms_fermi_velocity_1e5_m_per_s": 2.58, "resistivity_times_mean_free_path_1e-16_ohm_m2": 38.3, "lowest_plasma_frequency_eV": 1.62, "highest_plasma_frequency_eV": 2.04, "resistivity_times_mean_free_path_along_best_axis_1e-16_ohm_m2": 32.8, "resistivity_times_mean_free_path_along_worst_axis_1e-16_ohm_m2": 51.6}, "ground_state": {"method": "r²SCAN", "program": "dft", "energy_above_hull_meV_per_atom": 53, "magnetic_order": "antiferromagnetic", "kind_of_order_is_decided_in_this_method": false}, "notes_on_the_results": {"notes": ["The plasma frequency is 2.04 eV along b, 2.02 at 18° from a and 1.62 at 18° from the normal to the ab plane, with a root mean square of 1.90. On their own k-mesh, these sums have 0.49 states per eV and atom at the Fermi level.", "The resistivity times λ is 32.8 × 10⁻¹⁶ Ω m² along b, 35.1 at 14° from [10−1] and 51.6 along [101], with a harmonic mean of 38.3.", "The remaining notes are on the crystal's structure and ground state.", "The magnetic order is undecided, since the lowest states are too close to rank with confidence. Each spin is spread over several atoms or lies between them. The spin density's absolute value adds up to 1.08 μB per formula unit, and the moments within atomic spheres, without their signs, to 0.35. The state that counts as parallel spins has a net moment of 1.14 μB per formula unit. DFT often gives a metal weak moments that the real one lacks, so this one's may not be real."]}, "run_times": {"this_property": ["r²SCAN single point with band energies, 24 runs (28 atoms, 192 k-points, spin-polarised): from 2.2 min (bands at 114 k-points) to 16 min (bands at 457 k-points) on 16 vCPUs (Intel Xeon), summing to 2.7 h.", "BoltzTraP2, band interpolation and Boltzmann transport, 5 runs (28 atoms): from 4 s (32 bands, 48 irreducible k-points) to 28 s (34 bands, 1,828 irreducible k-points) on 4 vCPUs, summing to 56 s.", "BoltzTraP2, band interpolation and Boltzmann transport (28 atoms, 34 bands, 5,175 irreducible k-points): 1.9 min on 32 vCPUs (AMD EPYC).", "Together these used 44 vCPU-hours."]}}